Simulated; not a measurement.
{"step": "Ta(CH3)3Cl2* + H* → Ta(CH3)2Cl2* + CH4*", "face": "Al₃Ta(110)", "about": "Part of a network of reactions for the thermal atomic layer deposition of Al3Ta on itself. The slab was cut from the crystal at rev-vdW-DF2's lattice (a = 3.846, c = 8.550 Å), and is 8.1 Å thick, with its lowest 57% of atoms held and Al outermost. In rev-vdW-DF2 it had the lowest surface energy of 23 endings of 9 low-index faces that aren't polar, each in its smallest cell, at chemical potentials midway between those of the film's equilibria with its two neighbouring solids. In rev-vdW-DF2's tests of this slab with Cl, CO and an adatom, a finer k-mesh than the energies' moved an energy of adsorption by up to 0.01 eV (0.7%), a wider cell (where the site was the same) by 0.01 eV (0.6%), and more held layers by 0.04 eV (2.3%), where the percentages are of those energies' mean size.", "method": "Plane-wave PAW DFT in our DFT code. rev-vdW-DF2 made the structures and vibrations, from starts that learned potentials proposed, and r²SCAN+rVV10, optB88-vdW and RPBE are single points on those structures. optB88-vdW is close kin to rev-vdW-DF2, so their agreement shows little, and RPBE has no dispersion, so it binds large fragments too weakly. A star marks what is adsorbed. Each fragment is alone in its cell on a clean face, where a film that grows is crowded and rough. Energies are electronic, with no zero-point energy unless they say so. The slab is Al66Ta18, with its lowest 48 atoms held, in a cell of 1.40 nm² by 27.5 Å, with a dipole correction. Its k-mesh is 2×2 shifted for structures and 3×3 for energies, which are extrapolated from a Gaussian smearing of 0.2 eV. Each energy had a search for lower electronic states. rev-vdW-DF2's also tested for a magnet, and the other methods have spin only where it found one. Wavenumbers are with the slab held still, so by the reduced mass the stretch of a bond to one of its atoms is too low, by up to about half where that atom is much the lighter. Reactants and products are each at their lowest found, and apart, from runs that aren't among those timed here. For a metal complex that any cycle doses, a whole silane, H2, O2, O3 and N2O, that is only among the forms in which it lands from the gas. Atoms count as bonded within 1.22 times the sum of their covalent radii plus 0.1 Å, and hollows of different stacking aren't told apart.", "search": "The learned potential PET-MAD began 18 scans and 40 guesses with the bonds half made, and refined the lowest, which it also tried at 24 other places. Another learned potential climbed from 32 copies of the lowest tops. DFT tried 3 of the lowest paths, and a lower one may exist. Moves between sites and conformers are taken to be faster than the step. One calculator jumped between all these structures, which is the likely cause of any warning on its trajectory's energy.", "known_errors": ["Against 15 barriers of small molecules on Ru, Rh, Ir and NiAl, derived from measurements (three are those of functionals that match molecular beams, one of them RPBE), the mean absolute error was 0.41 eV (46% of the mean size) in rev-vdW-DF2, 0.50 (55%) in r²SCAN+rVV10, 0.35 (39%) in optB88-vdW and 0.16 (18%) in RPBE. On average rev-vdW-DF2 put the 7 from the gas 0.56 eV (77%) too low, the 5 splittings on the surface 0.29 eV (31%) too low and the 3 recombinations 0.28 eV (22%) too high. In rev-vdW-DF2, 29 differences between them of over 0.2 eV (0.87 on average) were 58% off, and 86% had the right sign. So rev-vdW-DF2 missed our pass mark (0.2 eV and 25%, with differences under 50% off and 85% right in sign). RPBE met it. Trends between faces are barely tested. No measured case had a halogen, a precursor or a large ligand, or was on Mo or a silicide.", "In all 26 whole reactions that were checked against tabulated enthalpies (of metal halides, carbonyls and RuO₄), all four methods put the way from the gaseous precursor to the film too far uphill, by a mean 1.6 to 1.9 eV a molecule (47% to 57% of the mean size). Their spread doesn't show this error, and how it's shared among the steps is unknown.", "A random 162 steps were searched again on PET-MAD alone, about three times as hard and from another seed. In rev-vdW-DF2 its top was over 0.1 eV lower (about 14% of a typical barrier) in 24, and that much higher in 11. Only 10 of the lower ones were converged saddles that lead to the products, and those were at most 0.5 eV lower.", "As a test of the program alone, VASP made r²SCAN+rVV10 single points on the same structures for 1099 steps of smaller fragments without spin. Its barriers differed from our DFT code's by a mean 0.004 eV (0.6% of their mean size), and by at most 0.03."], "outcome": "The top is a saddle that was converged on DFT's forces, with a negative curvature along its mode. DFT relaxations from its two sides gave the structures before and after it. Those could stop at 0.05 eV/Å, so either may be a shelf and no true minimum.", "top_above_the_reactants_eV": {"rev-vdW-DF2": 0.12, "r²SCAN+rVV10": 0.12, "optB88-vdW": 0.24, "RPBE": 0.73, "range": "0.61 eV, 202% of their mean size (0.12 eV without RPBE)"}, "reaction_energy_eV": {"rev-vdW-DF2": -2.41, "r²SCAN+rVV10": -2.46, "optB88-vdW": -2.24, "RPBE": -1.84, "range": "0.62 eV, 28% of their mean size (0.22 eV without RPBE)", "signs": "agree"}, "rates": {"about": "By transition-state theory, at kT/h over the highest in free energy of the top and the two sides, with no tunnelling, diffusion or count of equivalent paths. Where two fragments meet, a constant is per site, and is to be multiplied by both coverages. The adsorbate's atoms vibrate harmonically on a rigid slab, with imaginary modes and those under 50 cm⁻¹ raised to that, which understates the entropy of what is loosely bound.", "°C": [200, 300, 400], "forward": {"rev-vdW-DF2_zero_point_change_to_the_top_eV": 0.11, "rev-vdW-DF2_prefactor_over_the_top_at_300_°C_per_s": "3.2e+10", "log10_rate_constant_per_s": {"rev-vdW-DF2": [8.2, 8.5, 8.8], "r²SCAN+rVV10": [8.2, 8.5, 8.7], "optB88-vdW": [6.9, 7.5, 7.9], "RPBE": [1.7, 3.2, 4.2], "range": [6.5, 5.3, 4.6], "range_without_RPBE": [1.3, 1.0, 0.9]}}, "backward": {"rev-vdW-DF2_zero_point_change_to_the_top_eV": -0.05, "rev-vdW-DF2_prefactor_over_the_top_at_300_°C_per_s": "1.9e+10", "log10_rate_constant_per_s": {"rev-vdW-DF2": [-16.0, -11.5, -8.3], "r²SCAN+rVV10": [-16.6, -12.0, -8.7], "optB88-vdW": [-15.5, -11.1, -8.0], "RPBE": [-16.5, -11.9, -8.7], "range": [1.1, 0.9, 0.7], "range_without_RPBE": [1.1, 0.9, 0.7]}}}, "in_rev-vdW-DF2": {"apart": {"Ta(CH3)3Cl2*": "Cl to 1 Al", "H*": "H to 2 Al", "Ta(CH3)2Cl2*": "Ta to 4 Al and 1 Ta; C to 1 Al (×2); Cl to 1 Al (×2)", "CH4*": "no bond to the slab"}, "along_the_path": {"before": {"eV_against_the_top_on_the_structures_mesh": -0.67, "parting_Ta1–C2_Å": 2.18, "forming_C2–H16_Å": 2.45, "bonded": "Ta to 1 Al; Cl to 1 Al (×2); H to 1 Al"}, "top": {"eV_against_the_top_on_the_structures_mesh": 0.0, "parting_Ta1–C2_Å": 2.45, "forming_C2–H16_Å": 1.43, "bonded": "Ta to 2 Al and 1 Ta; Cl to 1 Al (×2); H to 1 Al"}, "after": {"eV_against_the_top_on_the_structures_mesh": -2.52, "parting_Ta1–C2_Å": 6.72, "forming_C2–H16_Å": 1.1, "bonded": "Ta to 4 Al and 1 Ta; C to 1 Al (×2); Cl to 1 Al (×2)"}}, "at_the_top": {"bonds_to_the_slab_Å": {"Ta1–Al(s)": [2.87, 3.19], "Ta1–Ta(s)": [3.48], "Cl14–Al(s)": [2.4], "Cl15–Al(s)": [2.37], "H16–Al(s)": [1.94]}, "own_bonds_Å": {"Ta1–C2": 2.45, "Ta1–C6": 2.21, "Ta1–C10": 2.22, "Ta1–Cl14": 2.48, "Ta1–Cl15": 2.57, "Ta1–H16": 1.87}, "bader_charge_e": -1.25, "bader_charges_e": {"Ta1": 1.76, "C2": -0.26, "C6": -0.4, "C10": -0.35, "Cl14": -0.76, "Cl15": -0.74}, "work_function_eV": {"clean": 4.01, "with_it": 4.44}, "d_band_centre_of_the_bonded_atoms_when_clean_eV": 0.47, "largest_move_of_a_slab_atom_Å": 0.14, "wavenumbers_cm-1": "792i 33 45 51 67 84 107 129 156 178 210 235 236 241 247 287 323 341 369 391 423 464 559 596 626 683 735 905 979 1143 1168 1198 1341 1368 1383 1401 1417 1422 1719 2809 2906 2922 2938 2980 2991 2994 3001 3065", "structure_Å": "Ta1 0.00 0.00 2.20; C2 1.55 1.48 3.39; H3 0.99 1.64 4.31; H4 2.00 2.45 3.10; H5 2.36 0.76 3.54; C6 -2.06 -0.76 2.47; H7 -2.48 -0.49 3.46; H8 -2.82 -0.53 1.71; H9 -1.91 -1.87 2.50; C10 -0.09 -0.54 4.35; H11 -0.70 0.23 4.85; H12 -0.57 -1.52 4.51; H13 0.89 -0.56 4.85; Cl14 1.50 -1.96 2.35; Cl15 -1.44 2.11 2.44; H16 1.11 1.49 2.03; Ta(s) -0.35 -0.45 -1.23; Al(s) -1.72 1.72 0.13; Al(s) 1.05 1.65 0.09; Al(s) 1.03 -2.55 0.07"}}, "notes": ["Ta(CH3)3Cl2* is taken as it lands from the gas, with no full bond from its Ta to the slab. A form with one may be much lower, and may be the one in which it lands on another face."], "notes_on_the_results": {"doubts": ["The minimum just before the top, with the reactants side by side, lies 0.52 eV below them apart, so the barrier from there is that much higher."]}, "run_times": ["a search for a fragment's poses with the learned potential PET-MAD (99 atoms): 643 s on 16 vCPUs (AMD EPYC).", "a search for a step's saddles with the learned potential PET-MAD (100 atoms): 2,678 s on 16 vCPUs (AMD EPYC).", "rev-vdW-DF2 search for a saddle and its ends in our DFT code, with the learned potential PET-MAD choosing the steps, 2 runs (100 atoms): 768 to 1,849 s each on 16 vCPUs (AMD EPYC, Intel Xeon).", "rev-vdW-DF2 relaxation of a slab in our DFT code (84 atoms): 35 s on 16 vCPUs (AMD EPYC).", "rev-vdW-DF2 single point on a slab in our DFT code, with a search for lower electronic states, 3 runs (84 to 100 atoms): 17 to 259 s each on 16 vCPUs (AMD EPYC).", "r²SCAN+rVV10 single point on a slab in our DFT code, with a search for lower electronic states, 2 runs (84 to 100 atoms): 101 to 463 s each on 16 vCPUs (AMD EPYC, Intel Xeon).", "optB88-vdW single point on a slab in our DFT code, with a search for lower electronic states, 2 runs (84 to 100 atoms): 38 to 65 s each on 16 vCPUs (AMD EPYC).", "RPBE single point on a slab in our DFT code, with a search for lower electronic states, 2 runs (84 to 100 atoms): 43 to 56 s each on 16 vCPUs (AMD EPYC).", "searches for saddles and their ends with a learned potential, and not DFT (100 atoms): 22 s on one shared H100.", "rev-vdW-DF2 force constants of an adsorbate by finite differences in our DFT code, 3 runs (100 atoms): 517 to 752 s each on 16 vCPUs (AMD EPYC)."]}